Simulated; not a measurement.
{"formula": "Tb8CoGa3", "space_group": "P6_3mc", "property": "a calculation that gave no result", "of": {"calculation": "a calculation of field gradients", "settings": {"element": "Ga", "spin_orbit": false}}, "method": {"name": "a calculation of field gradients, for the crystal as relaxed in r²SCAN", "program": "our DFT code"}, "notes": ["The remaining notes are on the crystal's structure and ground state.", "Tb is calculated as trivalent, with its 4f electrons held in the core, so their moment and levels are left out. Its PAW file is pslibrary's, regenerated with an added f projector that was set by agreement with VASP.", "r²SCAN can choose the wrong magnetic order, or give one to a crystal that really has none."], "caution": "The crystal's structure or ground state is in some doubt; see the notes after the results.", "structure": {"cell": {"a": 10.008, "c": 6.937}, "sites": [["Tb", "2a", 0, 0, 0], ["Tb", "2b", "1/3", "2/3", 0.0994], ["Tb", "6c", 0.1722, 0.8278, 0.7802], ["Tb", "6c", 0.4631, 0.5369, 0.4802], ["Co", "2b", "1/3", "2/3", 0.7132], ["Ga", "6c", 0.1639, 0.8361, 0.2294]], "relaxed_in": "r²SCAN", "starting_structure": "a calculated one from the Materials Project"}, "ground_state": {"method": "r²SCAN", "program": "our DFT code", "energy_above_hull_meV_per_atom": 0, "magnetic_order_without_4f_moments": "antiferromagnetic", "kind_of_order_is_decided_in_this_method": false}, "notes_on_the_results": {"notes": ["The electrons settled in another state when they were calculated again.", "The remaining notes are on the crystal's structure and ground state.", "The magnetic order is undecided, since the lowest states are too close to rank with confidence. DFT often gives a metal weak moments, outside its 4f shells, that the real one lacks, so this one's may not be real.", "Calculated moments can open a gap as narrow as this crystal's in one that is really a metal, as r²SCAN's do in TaSe₂, though a real gap may also be wider."]}, "run_times": {"this_calculation": ["Our DFT code, r²SCAN single point with electric field gradients, 5 runs (48 atoms, spin-polarised): from 5.3 min (48 k-points) to 13 min (100 k-points) on 16 vCPUs (AMD EPYC), summing to 42 min."]}}